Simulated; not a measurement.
{"material": "amorphous Ge₀.₆Al₀.₄O₁.₈ on Si", "family": "amorphous insulators on silicon, germanium and other cubic channels", "design": {"channel": "Si", "host": "Ge", "guest": "Al", "share": 0.4, "nitrogen": 0}, "what": "one periodic stack of amorphous Ge₀.₆Al₀.₄O₁.₈ and Si(001), with two interfaces", "formula": "Al18Ge27O97Si88", "method": "A stack is periodic, with two abrupt interfaces on Si(001), and has no native oxide, interlayer, hydrogen or fixed charge. The insulator has just enough extra anions to take the electrons of the faces' cut bonds. The insulator was melted and quenched between the faces by the learned potential PET-MAD, with every mass set to 25 u, under restraints that keep the channel whole, its back bonds free of anions, the anions apart and the film unpolarised. Then r²SCAN relaxed it for up to about eight steps at one k-point, with the channel's inner planes held, and lined up the two sides by the potentials at their atoms. The insulator's edges are medians over 6 cells of the glass alone, which PET-MAD quenched and r²SCAN relaxed. They are from PBE0 with 1/ε∞ of exact exchange, in one snapshot of PET-MAD's zero-point and 300 K vibrations. The channel's edges are HSE06's at r²SCAN's lattice, with the valence edge raised as spin–orbit coupling raises r²SCAN's. The code is our DFT code, but for the channel's lattice and spin–orbit shift and the glass's ε∞, which are VASP's.", "check_against_measurements": {"summary": "This method failed its check, against internal photoemission from one group on 12 channels and photoemission from seven groups on silicon. Between channels, a change in the insulator's conduction edge over the channel's valence edge was 0.68 eV off (root mean square), where 0.5 was allowed and predicting no change gives 0.70. A change of insulator was 0.69 eV off for electrons, against 0.64, and 0.87 for holes, against 0.92. Without silica, both were about twice as far off as predicting no change. Against internal photoemission, the conduction edges of insulators other than silica lay 0.5 eV too low on silicon, on average, and 0.5 eV too high on germanium. Barriers for holes were 0.7 eV too high on average, and Al₂O₃'s and HfO₂'s on silicon 0.9 to 2.3 eV too high. Nine of the alloy channels weren't compared, SiGe among them. The channel's gap, which the barrier for electrons subtracts, is unchecked, as are the density, the permittivity and the bonds.", "properties": {}}, "caveats": ["The potential feels no long-range field, and it sets where the ions near the interface end up, and so the interface's dipole. Melting eight pairs again in r²SCAN moved their mean barriers by up to 0.7 eV, and the standard errors leave that out.", "A stack has a gap if r²SCAN gives it over 0.3 eV at its one k-point. The others are averaged in, and the mean is unsound if they are the majority.", "By our own rule, a cell is partly crystallised if its cations' strongest Bragg peak is over half a perfect crystal's. Glassy ones have 0.15 to 0.4 of it, and some lie between.", "The hybrid's gaps of these glasses can miss those of real films by about 2 eV either way. Silica's is 9.9 eV against a measured 8.9 (Afanas'ev and Stesmans, 2000)."], "this_stack": {"electron_barrier_ev": null, "hole_barrier_ev": null, "r2scan_gap_at_one_k_point_ev": 0.125}, "mean_of_all_stacks": {"electron_barrier_ev": null, "hole_barrier_ev": null, "percent_with_a_gap": 10.0}, "partly_crystallised": false, "strongest_bragg_peak_of_the_cations": 0.215, "mean_atom_of_the_channel_faces": {"bonds_to_insulator_anions": 2.062, "bonds_to_insulator_cations": 0.0, "bonds_along_the_face": 0.0, "share_with_under_four_bonds": 0.062}, "largest_force_left_ev_angstrom": 0.064, "quench_ps": 15.0, "structure_from_learned_potential": {"lattice_angstrom": [[10.88, 0.0, 0.0], [0.0, 10.88, 0.0], [0.0, 0.0, 31.784]], "sites_fractional": [["Si", 0.027, 0.0067, 0.4257], ["Si", 0.1774, 0.2262, 0.4526], ["Si", 0.0224, 0.521, 0.4249], ["Si", 0.2317, 0.7295, 0.428], ["Si", 0.5366, 0.0108, 0.4301], ["Si", 0.7319, 0.2324, 0.4302], ["Si", 0.538, 0.5151, 0.4245], ["Si", 0.7373, 0.7257, 0.4294], ["Si", 0.1359, 0.3629, 0.3908], ["Si", 0.3902, 0.1089, 0.3851], ["Si", 0.13, 0.8685, 0.3826], ["Si", 0.3829, 0.6236, 0.3874], ["Si", 0.6367, 0.3718, 0.3827], ["Si", 0.8813, 0.1265, 0.3881], ["Si", 0.6344, 0.8714, 0.3848], ["Si", 0.8767, 0.6244, 0.3839], ["Si", 0.0031, 0.2521, 0.3443], ["Si", 0.2533, 0.9997, 0.3424], ["Si", 0.9994, 0.7499, 0.3413], ["Si", 0.2541, 0.4961, 0.3451], ["Si", 0.4997, 0.2495, 0.3433], ["Si", 0.7562, 0.0027, 0.3432], ["Si", 0.5007, 0.7518, 0.343], ["Si", 0.7544, 0.5006, 0.3409], ["Si", 0.125, 0.125, 0.2995], ["Si", 0.375, 0.375, 0.2995], ["Si", 0.125, 0.625, 0.2995], ["Si", 0.375, 0.875, 0.2995], ["Si", 0.625, 0.125, 0.2995], ["Si", 0.875, 0.375, 0.2995], ["Si", 0.625, 0.625, 0.2995], ["Si", 0.875, 0.875, 0.2995], ["Si", 0.0, 0.0, 0.2567], ["Si", 0.25, 0.25, 0.2567], ["Si", 0.0, 0.5, 0.2567], ["Si", 0.25, 0.75, 0.2567], ["Si", 0.5, 0.0, 0.2567], ["Si", 0.75, 0.25, 0.2567], ["Si", 0.5, 0.5, 0.2567], ["Si", 0.75, 0.75, 0.2567], ["Si", 0.125, 0.375, 0.2139], ["Si", 0.375, 0.125, 0.2139], ["Si", 0.125, 0.875, 0.2139], ["Si", 0.375, 0.625, 0.2139], ["Si", 0.625, 0.375, 0.2139], ["Si", 0.875, 0.125, 0.2139], ["Si", 0.625, 0.875, 0.2139], ["Si", 0.875, 0.625, 0.2139], ["Si", 0.0, 0.25, 0.1711], ["Si", 0.25, 0.0, 0.1711], ["Si", 0.0, 0.75, 0.1711], ["Si", 0.25, 0.5, 0.1711], ["Si", 0.5, 0.25, 0.1711], ["Si", 0.75, 0.0, 0.1711], ["Si", 0.5, 0.75, 0.1711], ["Si", 0.75, 0.5, 0.1711], ["Si", 0.125, 0.125, 0.1284], ["Si", 0.375, 0.375, 0.1284], ["Si", 0.125, 0.625, 0.1284], ["Si", 0.375, 0.875, 0.1284], ["Si", 0.625, 0.125, 0.1284], ["Si", 0.875, 0.375, 0.1284], ["Si", 0.625, 0.625, 0.1284], ["Si", 0.875, 0.875, 0.1284], ["Si", 0.9955, 0.0038, 0.0866], ["Si", 0.2482, 0.2533, 0.0872], ["Si", 0.9931, 0.5101, 0.0828], ["Si", 0.2434, 0.7569, 0.0843], ["Si", 0.4976, 0.0018, 0.0849], ["Si", 0.7519, 0.2508, 0.0842], ["Si", 0.4951, 0.5069, 0.0873], ["Si", 0.7408, 0.7647, 0.0832], ["Si", 0.1343, 0.3866, 0.0447], ["Si", 0.3688, 0.1267, 0.0446], ["Si", 0.1183, 0.8894, 0.0424], ["Si", 0.3771, 0.6371, 0.0435], ["Si", 0.6237, 0.3856, 0.0464], ["Si", 0.8828, 0.127, 0.0405], ["Si", 0.625, 0.901, 0.0365], ["Si", 0.8667, 0.647, 0.0392], ["Si", 0.0373, 0.2394, 0.0033], ["Si", 0.2305, 0.0241, 0.9976], ["Si", 0.9941, 0.7783, 0.9941], ["Si", 0.2818, 0.4873, 0.0008], ["Si", 0.48, 0.2733, 0.0069], ["Si", 0.7519, 0.0586, 0.9825], ["Si", 0.5127, 0.7481, 0.9982], ["Si", 0.7167, 0.5343, 0.0015], ["O", 0.2019, 0.6512, 0.8161], ["O", 0.9916, 0.876, 0.7113], ["O", 0.4929, 0.5763, 0.5989], ["O", 0.2707, 0.2061, 0.5663], ["O", 0.2136, 0.327, 0.7035], ["O", 0.7537, 0.0005, 0.5099], ["Al", 0.958, 0.3391, 0.7971], ["Al", 0.0459, 0.6241, 0.8145], ["Ge", 0.7628, 0.281, 0.8576], ["O", 0.6391, 0.3203, 0.8881], ["O", 0.0005, 0.185, 0.8156], ["O", 0.2913, 0.5579, 0.7404], ["O", 0.1553, 0.436, 0.5366], ["Ge", 0.5332, 0.442, 0.5672], ["O", 0.7343, 0.7177, 0.8097], ["O", 0.8875, 0.9487, 0.7942], ["O", 0.7247, 0.2061, 0.5609], ["Al", 0.1432, 0.0993, 0.826], ["O", 0.7592, 0.4628, 0.9605], ["Al", 0.6193, 0.7962, 0.7193], ["O", 0.8823, 0.3398, 0.8925], ["O", 0.6166, 0.6317, 0.8815], ["Al", 0.4805, 0.0032, 0.8563], ["O", 0.0179, 0.4142, 0.7531], ["O", 0.2828, 0.9535, 0.9574], ["Ge", 0.3498, 0.6902, 0.7161], ["O", 0.3689, 0.4612, 0.8468], ["O", 0.9881, 0.7411, 0.8508], ["Ge", 0.3059, 0.8166, 0.5253], ["O", 0.0153, 0.5634, 0.9125], ["O", 0.9067, 0.3726, 0.5454], ["O", 0.5921, 0.8974, 0.5663], ["O", 0.7854, 0.1181, 0.8617], ["O", 0.0559, 0.0023, 0.8643], ["O", 0.5948, 0.1727, 0.7389], ["O", 0.4826, 0.1102, 0.8165], ["Al", 0.5578, 0.9293, 0.6281], ["O", 0.6367, 0.9064, 0.7591], ["Al", 0.9303, 0.734, 0.7215], ["O", 0.5381, 0.2063, 0.9676], ["O", 0.7696, 0.2914, 0.4751], ["O", 0.582, 0.0853, 0.6245], ["Ge", 0.1355, 0.6292, 0.9376], ["O", 0.1255, 0.626, 0.4322], ["Ge", 0.8696, 0.8052, 0.8163], ["O", 0.6273, 0.7648, 0.6252], ["Ge", 0.3382, 0.4317, 0.4834], ["O", 0.4148, 0.8477, 0.6145], ["O", 0.1763, 0.0333, 0.6914], ["O", 0.2588, 0.5352, 0.9524], ["Ge", 0.9691, 0.5506, 0.6437], ["O", 0.0396, 0.6203, 0.6014], ["O", 0.4944, 0.4337, 0.4644], ["O", 0.6266, 0.1284, 0.4374], ["O", 0.2106, 0.764, 0.567], ["O", 0.9665, 0.2153, 0.7107], ["Ge", 0.7728, 0.7204, 0.6435], ["O", 0.4417, 0.4487, 0.683], ["O", 0.2713, 0.4415, 0.6161], ["Al", 0.8344, 0.3303, 0.9461], ["Al", 0.0143, 0.7775, 0.5909], ["O", 0.9675, 0.8347, 0.9482], ["Al", 0.0033, 0.86, 0.8923], ["O", 0.7376, 0.9611, 0.9459], ["O", 0.1511, 0.0887, 0.4356], ["O", 0.1563, 0.3584, 0.892], ["Al", 0.2648, 0.7909, 0.6191], ["O", 0.1329, 0.1343, 0.9853], ["O", 0.382, 0.3792, 0.9931], ["Ge", 0.0533, 0.3502, 0.7051], ["Ge", 0.5947, 0.9958, 0.5225], ["O", 0.766, 0.7396, 0.7009], ["Ge", 0.3421, 0.6185, 0.8362], ["Al", 0.0191, 0.4279, 0.8836], ["Ge", 0.2899, 0.3244, 0.8657], ["O", 0.7738, 0.2534, 0.6464], ["O", 0.4386, 0.728, 0.5333], ["O", 0.3824, 0.0623, 0.7353], ["Al", 0.9149, 0.0492, 0.8362], ["O", 0.1211, 0.8581, 0.6301], ["O", 0.9498, 0.7002, 0.7758], ["Ge", 0.8702, 0.151, 0.6731], ["O", 0.5496, 0.3381, 0.608], ["Al", 0.2566, 0.3597, 0.5704], ["Ge", 0.0265, 0.3922, 0.5105], ["Ge", 0.497, 0.5622, 0.9119], ["Ge", 0.6563, 0.2159, 0.611], ["Ge", 0.762, 0.3281, 0.5285], ["O", 0.2524, 0.2148, 0.8281], ["O", 0.1715, 0.7734, 0.9123], ["O", 0.7985, 0.3315, 0.8083], ["O", 0.9655, 0.061, 0.6409], ["Ge", 0.6008, 0.7322, 0.8392], ["O", 0.6355, 0.6201, 0.4399], ["O", 0.3714, 0.6754, 0.8885], ["O", 0.006, 0.4704, 0.8302], ["O", 0.7693, 0.1917, 0.9617], ["O", 0.0589, 0.2572, 0.4817], ["O", 0.4465, 0.778, 0.9531], ["Ge", 0.0518, 0.953, 0.6695], ["O", 0.8861, 0.8146, 0.625], ["O", 0.407, 0.3249, 0.7637], ["Al", 0.3467, 0.127, 0.5281], ["O", 0.2602, 0.7767, 0.4742], ["O", 0.4675, 0.6906, 0.81], ["Ge", 0.3368, 0.4087, 0.724], ["O", 0.7943, 0.7696, 0.4736], ["O", 0.8457, 0.9003, 0.8724], ["O", 0.5687, 0.0714, 0.8964], ["O", 0.6145, 0.6393, 0.9879], ["O", 0.0965, 0.6668, 0.9897], ["O", 0.9708, 0.9507, 0.4679], ["O", 0.5253, 0.9375, 0.4743], ["O", 0.9675, 0.4884, 0.471], ["O", 0.5096, 0.1291, 0.5286], ["Ge", 0.3823, 0.5242, 0.6395], ["O", 0.5066, 0.6873, 0.717], ["O", 0.0115, 0.3987, 0.6542], ["Al", 0.5345, 0.2201, 0.9129], ["O", 0.3505, 0.9285, 0.8746], ["O", 0.3116, 0.6659, 0.6578], ["Ge", 0.8665, 0.8864, 0.5036], ["O", 0.2706, 0.8218, 0.7267], ["O", 0.3954, 0.413, 0.5398], ["O", 0.3879, 0.2622, 0.9016], ["O", 0.1803, 0.9966, 0.7862], ["O", 0.8055, 0.5651, 0.6349], ["O", 0.6003, 0.8866, 0.8568], ["Ge", 0.2444, 0.9807, 0.7378], ["Al", 0.7104, 0.9829, 0.8906], ["O", 0.7873, 0.0428, 0.7012], ["O", 0.5747, 0.9228, 0.6843], ["O", 0.6628, 0.4563, 0.5362], ["Al", 0.5158, 0.7514, 0.5806], ["O", 0.9988, 0.6222, 0.6914], ["O", 0.981, 0.3244, 0.9674], ["Ge", 0.3271, 0.8376, 0.9181], ["Ge", 0.6437, 0.0287, 0.7234], ["Ge", 0.4544, 0.1704, 0.7677], ["O", 0.3045, 0.9741, 0.5243], ["O", 0.3056, 0.229, 0.4796], ["O", 0.9538, 0.8279, 0.5428]]}, "structure_after_r2scan": {"lattice_angstrom": [[10.88, 0.0, 0.0], [0.0, 10.88, 0.0], [0.0, 0.0, 31.784]], "sites_fractional": [["Si", 0.0216, 0.0041, 0.426], ["Si", 0.172, 0.2246, 0.4517], ["Si", 0.0181, 0.5194, 0.4251], ["Si", 0.2279, 0.7255, 0.4267], ["Si", 0.5352, 0.0075, 0.4303], ["Si", 0.7284, 0.2298, 0.4296], ["Si", 0.5326, 0.5127, 0.4248], ["Si", 0.7321, 0.7225, 0.429], ["Si", 0.1328, 0.3616, 0.39], ["Si", 0.3866, 0.1049, 0.3851], ["Si", 0.1249, 0.8656, 0.383], ["Si", 0.3794, 0.6211, 0.3873], ["Si", 0.6325, 0.37, 0.3832], ["Si", 0.8787, 0.1252, 0.3884], ["Si", 0.6315, 0.8696, 0.3834], ["Si", 0.8723, 0.6216, 0.3835], ["Si", 0.0008, 0.2503, 0.3442], ["Si", 0.2487, 0.9965, 0.3426], ["Si", 0.9966, 0.7472, 0.3411], ["Si", 0.2519, 0.4951, 0.3448], ["Si", 0.4974, 0.2477, 0.3434], ["Si", 0.7545, 0.0024, 0.343], ["Si", 0.4977, 0.7486, 0.3427], ["Si", 0.7507, 0.4973, 0.3408], ["Si", 0.125, 0.125, 0.2995], ["Si", 0.375, 0.375, 0.2995], ["Si", 0.125, 0.625, 0.2995], ["Si", 0.375, 0.875, 0.2995], ["Si", 0.625, 0.125, 0.2995], ["Si", 0.875, 0.375, 0.2995], ["Si", 0.625, 0.625, 0.2995], ["Si", 0.875, 0.875, 0.2995], ["Si", 0.0, 0.0, 0.2567], ["Si", 0.25, 0.25, 0.2567], ["Si", 0.0, 0.5, 0.2567], ["Si", 0.25, 0.75, 0.2567], ["Si", 0.5, 0.0, 0.2567], ["Si", 0.75, 0.25, 0.2567], ["Si", 0.5, 0.5, 0.2567], ["Si", 0.75, 0.75, 0.2567], ["Si", 0.125, 0.375, 0.2139], ["Si", 0.375, 0.125, 0.2139], ["Si", 0.125, 0.875, 0.2139], ["Si", 0.375, 0.625, 0.2139], ["Si", 0.625, 0.375, 0.2139], ["Si", 0.875, 0.125, 0.2139], ["Si", 0.625, 0.875, 0.2139], ["Si", 0.875, 0.625, 0.2139], ["Si", 0.0, 0.25, 0.1711], ["Si", 0.25, 0.0, 0.1711], ["Si", 0.0, 0.75, 0.1711], ["Si", 0.25, 0.5, 0.1711], ["Si", 0.5, 0.25, 0.1711], ["Si", 0.75, 0.0, 0.1711], ["Si", 0.5, 0.75, 0.1711], ["Si", 0.75, 0.5, 0.1711], ["Si", 0.125, 0.125, 0.1284], ["Si", 0.375, 0.375, 0.1284], ["Si", 0.125, 0.625, 0.1284], ["Si", 0.375, 0.875, 0.1284], ["Si", 0.625, 0.125, 0.1284], ["Si", 0.875, 0.375, 0.1284], ["Si", 0.625, 0.625, 0.1284], ["Si", 0.875, 0.875, 0.1284], ["Si", 0.9951, 0.0022, 0.0863], ["Si", 0.2469, 0.253, 0.0871], ["Si", 0.9922, 0.5097, 0.0831], ["Si", 0.2436, 0.7562, 0.0843], ["Si", 0.4962, 0.0038, 0.0848], ["Si", 0.7503, 0.2515, 0.0847], ["Si", 0.4952, 0.5067, 0.0871], ["Si", 0.7419, 0.7631, 0.0834], ["Si", 0.1299, 0.384, 0.045], ["Si", 0.3642, 0.123, 0.0443], ["Si", 0.117, 0.8851, 0.0424], ["Si", 0.374, 0.6341, 0.0433], ["Si", 0.622, 0.3828, 0.0463], ["Si", 0.8787, 0.1271, 0.0419], ["Si", 0.6211, 0.8947, 0.0379], ["Si", 0.8647, 0.6425, 0.0393], ["Si", 0.035, 0.2352, 0.0033], ["Si", 0.2263, 0.0188, 0.9973], ["Si", 0.9938, 0.7713, 0.9948], ["Si", 0.2792, 0.4814, 0.0013], ["Si", 0.4781, 0.2685, 0.0076], ["Si", 0.7473, 0.0553, 0.9832], ["Si", 0.5108, 0.743, 0.9979], ["Si", 0.7146, 0.5307, 0.0015], ["O", 0.1962, 0.6352, 0.8173], ["O", 0.9828, 0.861, 0.7098], ["O", 0.4797, 0.564, 0.5992], ["O", 0.259, 0.1937, 0.5656], ["O", 0.203, 0.307, 0.7053], ["O", 0.7476, 0.9924, 0.5116], ["Al", 0.9456, 0.3286, 0.7975], ["Al", 0.0391, 0.6152, 0.8146], ["Ge", 0.7532, 0.2713, 0.8587], ["O", 0.6279, 0.3101, 0.8885], ["O", 0.9904, 0.176, 0.8168], ["O", 0.2811, 0.5398, 0.7402], ["O", 0.1457, 0.4267, 0.5368], ["Ge", 0.5222, 0.4304, 0.5676], ["O", 0.73, 0.7047, 0.8114], ["O", 0.8773, 0.9406, 0.7953], ["O", 0.7155, 0.1987, 0.5599], ["Al", 0.1337, 0.0907, 0.8258], ["O", 0.7562, 0.4581, 0.9606], ["Al", 0.6096, 0.7783, 0.7175], ["O", 0.8741, 0.3333, 0.8926], ["O", 0.6116, 0.6172, 0.8824], ["Al", 0.4754, 0.9913, 0.8567], ["O", 0.0018, 0.3976, 0.7522], ["O", 0.2747, 0.9482, 0.9565], ["Ge", 0.3378, 0.6739, 0.7164], ["O", 0.366, 0.4501, 0.8497], ["O", 0.9827, 0.7335, 0.8505], ["Ge", 0.3019, 0.8056, 0.5245], ["O", 0.01, 0.5559, 0.9122], ["O", 0.897, 0.3677, 0.5447], ["O", 0.5813, 0.8885, 0.566], ["O", 0.7784, 0.1093, 0.8638], ["O", 0.0508, 0.9936, 0.8648], ["O", 0.5885, 0.1532, 0.7379], ["O", 0.479, 0.0973, 0.8165], ["Al", 0.5495, 0.9172, 0.6267], ["O", 0.633, 0.8871, 0.7573], ["Al", 0.9214, 0.7191, 0.7205], ["O", 0.5355, 0.1982, 0.9686], ["O", 0.7649, 0.2898, 0.4746], ["O", 0.5738, 0.0736, 0.6239], ["Ge", 0.1318, 0.619, 0.9374], ["O", 0.12, 0.6245, 0.433], ["Ge", 0.8637, 0.7951, 0.8158], ["O", 0.621, 0.7499, 0.6232], ["Ge", 0.3315, 0.4283, 0.4833], ["O", 0.4067, 0.8329, 0.6142], ["O", 0.1755, 0.009, 0.6895], ["O", 0.2538, 0.5242, 0.9525], ["Ge", 0.9622, 0.5351, 0.6428], ["O", 0.0319, 0.6052, 0.6004], ["O", 0.4883, 0.4303, 0.4644], ["O", 0.6248, 0.1245, 0.4382], ["O", 0.2065, 0.7493, 0.5655], ["O", 0.9597, 0.1954, 0.7091], ["Ge", 0.7649, 0.7037, 0.6421], ["O", 0.4302, 0.4325, 0.6824], ["O", 0.2592, 0.427, 0.6162], ["Al", 0.8317, 0.3259, 0.9465], ["Al", 0.006, 0.7621, 0.5897], ["O", 0.9648, 0.8312, 0.9494], ["Al", 0.9983, 0.8514, 0.8929], ["O", 0.7287, 0.9544, 0.9479], ["O", 0.1461, 0.0864, 0.4349], ["O", 0.1483, 0.3514, 0.8912], ["Al", 0.2568, 0.7765, 0.6178], ["O", 0.1291, 0.1298, 0.9856], ["O", 0.3809, 0.3748, 0.994], ["Ge", 0.043, 0.3326, 0.7049], ["Ge", 0.5876, 0.9881, 0.5227], ["O", 0.7574, 0.7223, 0.6995], ["Ge", 0.3368, 0.6073, 0.8382], ["Al", 0.0111, 0.4209, 0.883], ["Ge", 0.283, 0.3123, 0.8666], ["O", 0.7685, 0.2391, 0.6448], ["O", 0.4341, 0.7157, 0.5322], ["O", 0.3755, 0.0413, 0.7363], ["Al", 0.9065, 0.0385, 0.8382], ["O", 0.1123, 0.8415, 0.6284], ["O", 0.9434, 0.6902, 0.7753], ["Ge", 0.8632, 0.1342, 0.671], ["O", 0.5408, 0.3263, 0.6082], ["Al", 0.2453, 0.3471, 0.5699], ["Ge", 0.0171, 0.3872, 0.5098], ["Ge", 0.4927, 0.544, 0.9121], ["Ge", 0.6479, 0.2044, 0.6103], ["Ge", 0.7524, 0.3223, 0.5282], ["O", 0.2455, 0.2039, 0.8285], ["O", 0.1658, 0.7644, 0.9127], ["O", 0.7869, 0.3212, 0.8092], ["O", 0.961, 0.0456, 0.6392], ["Ge", 0.5958, 0.7193, 0.8406], ["O", 0.6289, 0.6193, 0.4402], ["O", 0.3665, 0.6658, 0.8901], ["O", 0.9958, 0.4621, 0.8295], ["O", 0.7689, 0.1858, 0.9612], ["O", 0.0507, 0.2551, 0.4796], ["O", 0.443, 0.7776, 0.954], ["Ge", 0.0454, 0.9368, 0.6681], ["O", 0.8774, 0.7983, 0.6233], ["O", 0.4025, 0.307, 0.7625], ["Al", 0.3384, 0.1179, 0.5275], ["O", 0.2607, 0.7746, 0.4723], ["O", 0.4621, 0.6783, 0.8114], ["Ge", 0.3276, 0.3908, 0.7237], ["O", 0.7919, 0.767, 0.4725], ["O", 0.8409, 0.8932, 0.874], ["O", 0.5615, 0.0602, 0.8972], ["O", 0.6137, 0.6364, 0.9876], ["O", 0.0931, 0.6582, 0.9893], ["O", 0.9662, 0.9542, 0.4693], ["O", 0.5232, 0.9304, 0.4736], ["O", 0.961, 0.4874, 0.4709], ["O", 0.5017, 0.1212, 0.528], ["Ge", 0.3697, 0.5106, 0.6396], ["O", 0.4947, 0.6716, 0.7157], ["O", 0.0043, 0.3833, 0.6539], ["Al", 0.5257, 0.2086, 0.9137], ["O", 0.3448, 0.9173, 0.8743], ["O", 0.2988, 0.6527, 0.6579], ["Ge", 0.8626, 0.882, 0.5035], ["O", 0.259, 0.8015, 0.7319], ["O", 0.3854, 0.4012, 0.5399], ["O", 0.3775, 0.2468, 0.903], ["O", 0.1655, 0.9898, 0.785], ["O", 0.7985, 0.5484, 0.6336], ["O", 0.5953, 0.8744, 0.858], ["Ge", 0.2353, 0.9631, 0.738], ["Al", 0.7041, 0.9728, 0.8921], ["O", 0.7784, 0.0247, 0.6976], ["O", 0.5661, 0.9061, 0.6828], ["O", 0.6516, 0.4487, 0.5366], ["Al", 0.508, 0.7383, 0.58], ["O", 0.9909, 0.6077, 0.6905], ["O", 0.9783, 0.3206, 0.9677], ["Ge", 0.3216, 0.8285, 0.9184], ["Ge", 0.6376, 0.0098, 0.7218], ["Ge", 0.4491, 0.1522, 0.7671], ["O", 0.3023, 0.9632, 0.525], ["O", 0.2988, 0.2247, 0.4793], ["O", 0.9503, 0.8172, 0.5416]]}, "definitions": "The barrier for holes is the channel's valence edge less the insulator's, and that for electrons is the insulator's conduction edge less the channel's. By our own rule, the glass's valence edge passes over one filled level for every 20 anions, which in oxides usually puts it 0.2 to 0.7 eV under the highest, and with nitrogen can put it further. Its conduction edge passes over up to as many empty levels that are spread over fewer than ten atoms.", "notes_on_the_results": {"why_null": "Most of this design's stacks have no gap, so charge can cross their interfaces and pin the line-up. The mean barriers are left null, as are those of each stack with no gap."}, "run_times": ["r²SCAN and HSE06 on the channel's crystal in our DFT code (8 atoms): 26 s on 16 vCPUs (Intel Xeon).", "melt, quench and vibrations of the glass with PET-MAD, 6 runs (112 atoms): 2,410 to 2,509 s each on 4 vCPUs (AMD EPYC).", "r²SCAN relaxation of the glass in our DFT code, 6 runs (112 atoms): 117 to 485 s each on 16 vCPUs (AMD EPYC, Intel Xeon).", "levels of the glass in our DFT code, once with HSE06 and twice with dielectric-dependent PBE0, 6 runs (112 atoms): 287 to 1,444 s each on 16 vCPUs (AMD EPYC, Intel Xeon).", "melt and quench of the insulator on the channel with PET-MAD, 10 runs (230 atoms): 515 to 1,377 s each on 16 vCPUs (AMD EPYC, Intel Xeon).", "r²SCAN relaxation of the stack in our DFT code, 10 runs (230 atoms): 91 to 261 s each on 16 vCPUs (AMD EPYC, Intel Xeon)."]}